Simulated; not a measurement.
{"formula": "Sr2Cu3Ge5", "space_group": "Ibam", "property": "Bader charges", "method": {"name": "r²SCAN, with Bader's analysis of the density", "program": "our DFT code", "known_error": "In our tests on over 100 crystals, our DFT code's and VASP's mean charges of an element differed by 0.01 e in the median, and by about 0.3 e at most, in perchlorates, where our DFT code's match a calculation with all the electrons."}, "notes": ["Sites are numbered by element in the order of the structure's list, and are given only where an element's atoms differ by 0.05 e or more.", "A Bader charge is not an oxidation state: in a salt it's usually smaller, and in an alloy it also counts how the atoms share the space.", "Our own script averages the atoms' charges, and gives any maximum of the density on a bond between two like atoms of a non-metal or metalloid to those atoms.", "Electrons between the atoms, as in an electride, count as an atom's unless the density has a maximum there."], "structure": {"cell": {"a": 10.349, "b": 12.145, "c": 6.049}, "sites": [["Sr", "8j", 0.2434, 0.3738, 0], ["Cu", "4a", 0, 0, 0.25], ["Cu", "8j", 0.1221, 0.6311, 0], ["Ge", "4b", 0.5, 0, 0.25], ["Ge", "8g", 0, 0.2419, 0.25], ["Ge", "8j", 0.1411, 0.1145, 0]], "relaxed_in": "r²SCAN", "starting_structure": "a calculated one from the Alexandria database"}, "values": {"mean_charges_e": {"Sr": 1.38, "Cu": -0.21, "Ge": -0.42}, "charges_of_unlike_sites_e": {"Cu1": -0.09, "Cu2": -0.28, "Ge1": -0.4, "Ge2": -0.31, "Ge3": -0.55}, "mean_basin_volumes_Å3": {"Sr": 18.0, "Cu": 16.0, "Ge": 21.2}}, "ground_state": {"method": "r²SCAN", "program": "our DFT code", "energy_above_hull_meV_per_atom": 35, "magnetic_order": "none"}, "run_times": {"this_property": ["Our DFT code, r²SCAN single point with Bader charges (20 atoms, 256 k-points): 32 s on 16 vCPUs (Intel Xeon)."]}}